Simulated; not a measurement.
{"formula": "La5AgSe8", "space_group": "I-4", "property": "Seebeck coefficient against doping and temperature", "of": {"carriers": "holes"}, "method": {"name": "Boltzmann equation at a constant relaxation time, on HSE06's bands with spin–orbit coupling, as our own script fitted them to its levels and r²SCAN's", "program": "The DFT code and BoltzTraP2 26.3.1", "known_error": "In our only tests with gaps over 1 eV in r²SCAN, on three oxides and TiCoSb, whose gaps reach 2.2 eV, it fell short of all 14 measured coefficients, typically by a third."}, "notes": ["BoltzTraP2 interpolated the bands from 84 k-points that symmetry leaves distinct, and misses further points near the edges by about 4 meV.", "Each mass is that of one parabolic band with as many holes and the same conductivity or Seebeck coefficient.", "The values without an axis are for grains of all orientations side by side.", "While one sign of carrier conducts, the coefficient depends on how the relaxation time changes with energy, and not on its length. The second set of values has scattering in proportion to the density of states, which in doped crystals missed measurements by more, nearly always falling short, and sometimes had the wrong sign.", "The highest power factor is sought among the dopings of 10¹⁷ to 10²¹ per cm³ that give the coefficient the carriers' own sign, and leave the Fermi level within 0.5 eV of the gap.", "Doping only moves the Fermi level in the static crystal's bands, which is crude at 10²¹ per cm³. Phonon drag and polarons are left out, and whether the crystal can be so doped or so heated isn't calculated.", "The remaining notes are on the crystal's structure and ground state.", "r²SCAN+rVV10 puts Cu's and Ag's filled d levels too high, so such a compound's gap is typically 0.6 to 1.1 eV too narrow, and can close."], "structure": {"cell": {"a": 8.982, "c": 9.111}, "sites": [["Ag", "2a", 0, 0, 0], ["La", "2c", 0, 0.5, 0.25], ["La", "8g", 0.1303, 0.251, 0.6317], ["Se", "8g", 0.0684, 0.3176, 0.955], ["Se", "8g", 0.0777, 0.1806, 0.3138]], "relaxed_in": "r²SCAN+rVV10", "starting_structure": "a calculated one from the Materials Project"}, "values": {"net_doping_per_cm3": [1e+18, 1e+19, 1e+20, 1e+21], "seebeck_coefficient_microvolt_per_K": {"300 K": [631, 433, 240, 71], "600 K": [700, 502, 304, 110], "900 K": [734, 536, 337, 140]}, "seebeck_coefficient_with_scattering_by_density_of_states_microvolt_per_K": {"300 K": [575, 378, 188, 27], "600 K": [655, 457, 260, 73], "900 K": [700, 501, 304, 111]}, "seebeck_coefficient_by_axis_microvolt_per_K": {"a": {"300 K": [631, 433, 239, 67], "600 K": [697, 499, 301, 105], "900 K": [729, 531, 332, 133]}, "c": {"300 K": [637, 440, 255, 132], "600 K": [756, 558, 362, 173], "900 K": [798, 600, 402, 206]}}, "conductivity_over_relaxation_time_1e18_per_ohm_m_s": {"300 K": [0.02, 0.2, 2.0, 16], "600 K": [0.015, 0.15, 1.5, 12], "900 K": [0.011, 0.11, 1.1, 8.7]}, "conductivity_over_relaxation_time_by_axis_1e18_per_ohm_m_s": {"a": {"300 K": [0.029, 0.29, 2.8, 23], "600 K": [0.021, 0.21, 2.1, 16], "900 K": [0.015, 0.15, 1.5, 12]}, "c": {"300 K": [0.0025, 0.024, 0.23, 2.6], "600 K": [0.0024, 0.024, 0.24, 2.5], "900 K": [0.0024, 0.024, 0.24, 2.3]}}, "fermi_level_below_the_valence_band_top_eV": {"300 K": [-0.13, -0.07, 0.0, 0.1], "600 K": [-0.31, -0.19, -0.07, 0.08], "900 K": [-0.52, -0.35, -0.16, 0.04]}, "conductivity_mass_in_electron_masses": {"300 K": [1.4, 1.4, 1.4, 1.8], "600 K": [1.9, 1.9, 1.9, 2.4], "900 K": [2.6, 2.6, 2.6, 3.2]}, "seebeck_mass_in_electron_masses": {"300 K": [2.9, 2.9, 2.9, 2.4], "600 K": [2.5, 2.5, 2.4, 2.0], "900 K": [2.1, 2.1, 2.1, 1.8]}, "highest_power_factor_over_relaxation_time_1e10_W_per_m_K2_s": {"300 K": 13, "600 K": 19, "900 K": 19}, "doping_at_that_power_factor_per_cm3": {"300 K": 3e+20, "600 K": 4e+20, "900 K": 5e+20}, "seebeck_coefficient_at_that_power_factor_microvolt_per_K": {"300 K": 159, "600 K": 187, "900 K": 196}, "gap_of_these_bands_eV": 2.13}, "ground_state": {"method": "r²SCAN+rVV10", "program": "dft", "energy_above_hull_meV_per_atom": 16, "magnetic_order": "none"}, "notes_on_the_results": {"notes": ["The bands are r²SCAN's, corrected by a fit to HSE06's own levels at 35 k-points. Near the edges the fit misses a point that is left out of it by about 4 meV, on average.", "The bands have a gap of 2.13 eV, against a gap of 1.69 eV in r²SCAN with spin–orbit coupling. HSE06 places f bands only roughly, so these results would be unreliable if the narrow f bands of La lay near a band edge, which this calculation doesn't tell.", "Within 0.3 eV of their top, the valence bands have maxima at the zone-boundary point k = (0.5, 0.5, 0) (2 valleys), at Γ (one valley, 0.04 eV lower), at Γ (one valley, 0.09 eV lower), at the zone-boundary point k = (0, 0, 1) (one valley, 0.12 eV lower) and further off at other points. Here k is in the reciprocal axes of the conventional cell. Valleys with a barrier of under 15 meV between them count as one."]}, "run_times": {"this_property": ["r²SCAN single point, 2 runs (14 atoms): 7 s (3×3×3 k-mesh) and 32 s (108 k-points) on 4 vCPUs.", "r²SCAN single point with band energies, 2 runs (14 atoms, 3×3×3 k-mesh): 9 s (bands at 8 k-points) and 24 s (bands at 45 k-points) on 4 vCPUs.", "r²SCAN+SOC single point with band energies, 7 runs (14 atoms, 3×3×3 k-mesh): from 15 s (bands at 5 k-points) to 52 s (bands at 39 k-points) on 16 vCPUs (AMD EPYC), summing to 3.6 min.", "Gaussian-process model of a hybrid's correction to the bands, 3 runs: 1 to 2 s each on 4 vCPUs (AMD EPYC), summing to 5 s.", "HSE06+SOC single point with band energies, 5 runs (14 atoms, 16 k-points, bands at 6 k-points, light settings): 3.3 to 4.3 min each on 32 vCPUs (AMD EPYC), summing to 18 min.", "BoltzTraP2, band interpolation and Boltzmann transport (14 atoms, 28 bands, 84 irreducible k-points): 7 s on 4 vCPUs (AMD EPYC).", "BoltzTraP2, band interpolation and search for valleys (14 atoms, 28 bands, 84 irreducible k-points): 3 s on 4 vCPUs (AMD EPYC).", "Together these used 11 vCPU-hours."]}}